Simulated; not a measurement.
{"material": "amorphous C₈₁H₁₉ at 3.125 g/cm³", "nominal_atomic_percent": {"C": 81.0, "H": 19.0}, "how_its_cells_were_made": "Learned potentials (NEPs) cooled 6 melts of about 116 atoms (starting temperature 4000 K) at 8.8 to 35 K/ps, at the stated density. Of several coolings of each, the amorphous one of lowest energy was annealed by the learned potential PET-MAD. The amorphous ones were 4 from NEP89. VASP, in r²SCAN+rVV10 without spin, then relaxed each glass's atoms at 0 K. Springs hindered gas molecules from forming while it was hot. The density is an input. So fast a quench leaves far more dangling bonds than a real film has, and the composition may really crystallise or unmix.", "cell": "Number 3 of 4. One cell's values scatter about the glass's.", "atoms_in_the_cell": {"C": 94, "H": 22}, "structure": {"method": "A learned potential's quench, last relaxed in r²SCAN+rVV10 by our DFT code.", "cubic_cell_side_angstrom": 8.489, "positions_angstrom": {"C": [[7.12, 6.15, 0.59], [0.32, 6.63, 5.4], [0.19, 5.28, 7.38], [0.89, 2.99, 7.83], [6.6, 2.75, 3.29], [1.08, 7.6, 6.21], [6.92, 5.27, 5.51], [3.78, 4.36, 4.03], [6.95, 0.28, 1.36], [0.95, 7.44, 7.75], [0.35, 2.38, 4.28], [2.59, 5.65, 7.83], [5.49, 4.73, 2.14], [6.44, 1.38, 5.56], [4.1, 4.97, 2.57], [5.87, 4.21, 7.97], [5.84, 3.21, 1.92], [0.23, 0.82, 4.28], [2.24, 2.31, 2.83], [1.84, 2.55, 0.33], [2.25, 0.95, 2.69], [1.47, 4.83, 3.32], [6.57, 7.53, 4.32], [5.71, 5.82, 1.05], [4.49, 3.15, 4.58], [8.2, 4.5, 5.16], [5.04, 1.26, 6.21], [3.68, 8.12, 7.95], [6.8, 2.77, 5.67], [2.01, 4.77, 5.74], [5.5, 8.32, 1.21], [3.5, 8.0, 6.62], [8.27, 3.04, 5.51], [5.2, 6.06, 7.1], [1.01, 5.87, 1.16], [8.0, 3.99, 0.92], [4.78, 8.28, 5.97], [5.1, 7.92, 4.53], [7.04, 7.45, 6.69], [5.22, 1.34, 7.74], [4.08, 6.56, 2.64], [3.49, 5.18, 0.24], [5.62, 7.53, 7.03], [7.42, 6.07, 7.61], [1.89, 2.72, 4.2], [0.52, 0.43, 5.75], [2.86, 5.82, 6.42], [4.2, 6.8, 4.13], [0.58, 7.79, 2.56], [6.64, 3.45, 0.61], [1.84, 4.99, 2.0], [2.58, 1.78, 5.2], [0.63, 5.27, 5.93], [1.52, 1.44, 6.22], [5.1, 8.39, 8.22], [2.97, 7.33, 2.0], [2.93, 1.72, 0.04], [1.5, 7.23, 1.58], [2.51, 7.24, 5.92], [2.82, 7.15, 4.5], [7.56, 0.45, 6.4], [3.94, 2.31, 5.68], [5.94, 3.42, 4.53], [1.26, 5.99, 8.18], [0.74, 2.57, 6.57], [8.1, 3.08, 3.2], [7.6, 7.98, 2.5], [8.09, 5.43, 1.42], [5.36, 6.99, 1.92], [3.22, 0.23, 1.89], [6.39, 5.35, 3.16], [4.24, 5.46, 6.17], [1.13, 0.31, 3.26], [5.03, 0.7, 3.58], [6.36, 1.29, 3.9], [0.09, 4.05, 8.11], [7.29, 6.74, 5.4], [7.38, 0.25, 3.79], [3.13, 4.81, 1.53], [4.69, 2.23, 1.61], [2.31, 4.23, 4.33], [0.12, 2.95, 1.82], [4.92, 5.35, 8.41], [7.72, 5.27, 2.79], [1.45, 8.26, 0.37], [2.78, 0.34, 0.31], [6.44, 5.24, 6.96], [4.29, 2.2, 0.12], [5.96, 4.93, 4.5], [1.58, 2.82, 1.64], [4.66, 0.75, 2.08], [0.07, 4.6, 3.68], [4.56, 5.47, 4.75], [6.5, 6.91, 2.96]], "H": [[4.29, 1.4, 3.94], [6.91, 1.31, 1.66], [6.94, 2.51, 0.19], [2.16, 3.92, 6.38], [4.19, 3.22, 8.33], [2.03, 1.09, 7.09], [0.76, 0.58, 0.6], [8.28, 1.99, 1.45], [3.69, 2.88, 6.59], [2.82, 0.88, 4.68], [2.17, 6.45, 4.0], [8.41, 7.56, 7.97], [7.68, 1.0, 7.33], [7.47, 0.27, 0.41], [6.58, 3.12, 6.64], [0.65, 6.72, 4.38], [5.34, 3.5, 7.37], [3.83, 2.66, 2.15], [7.29, 7.17, 0.8], [4.27, 4.41, 6.44], [6.24, 1.64, 7.9], [2.64, 8.08, 4.04]]}}, "density": {"method": "It's an input.", "g_per_cm3": 3.12}, "pressure": {"method": "The static pressure at that density, in r²SCAN+rVV10 by our DFT code.", "known_error": "It was within 1.5 GPa of VASP's in 19 films. It depends on the quench, and isn't a prediction of a deposited film's stress.", "caution": "Some of these results are doubtful; see the notes after them.", "gpa": 34.3, "notes_on_the_results": {"caution": ["At this density the quenched network is strongly compressed, so the values below aren't those of a film that is free of stress."]}}, "thermal_conductivity": {"method": "Calculated by the harmonic theory of Allen and Feldman, in r²SCAN+rVV10 without spin, by our plane-wave PAW DFT code. That relaxed the cell's atoms again at its volume, to 0.003 eV/Å, and found its force constants by perturbation theory, at 500 eV and the k-point (¼, ¼, ¼). They were interpolated to 4×4×4 wavevectors. The long-ranged forces of the Born charges are left out in this cell, where the filled and empty levels at that k-point, which may be a defect's, lie within 0.5 eV, and the levels there are smeared by 0.05 eV. A mode's diffusivity sums its couplings to the others by the heat flux, and we gave that sum's delta function a Gaussian's standard deviation of 3.1 meV, which is four spacings of the lower half of the modes. The modes have Bose–Einstein statistics, and the structure is frozen at every temperature. Anharmonicity, the long free paths of sound waves, any electrons' heat and a film's interfaces are left out.", "known_error": "It failed its check, and can read far too low. For 17 films of silicon nitride, silicon and carbon at room temperature, it gave a median 0.7 of the measured value, and 0.4 to 1.0 for eight in ten. It told them apart no better than one constant does. Hydrogenated silicon came out at a third of the measured value, and a bulk diamond-like carbon at under a tenth. Three carbon films read 0.8 to 1.5 at room temperature, and 0.4 to 0.9 at 100 K.", "cautions": ["Some of these results are doubtful; see the notes after them."], "at_300_k_w_per_m_k": 2.23, "along_x_y_and_z_at_300_k_w_per_m_k": [2.55, 1.7, 2.44], "by_temperature_w_per_m_k": {"100 K": 0.45, "150 K": 0.895, "200 K": 1.37, "250 K": 1.82, "300 K": 2.23, "400 K": 2.87, "500 K": 3.33, "600 K": 3.64}, "notes_on_the_results": {"cautions": ["In this cell, halving or doubling the Gaussian changes the value at 300 K by 17%.", "In this cell, halving or doubling the Gaussian changes the value at 100 K by 52%."]}}, "notes_on_the_results": {"remarks": ["2 of the 6 melts ended with crystallites or stacked layers, and are left out."]}, "run_times": ["r²SCAN+rVV10 relaxation, perturbation theory and Allen–Feldman sums in our DFT code (116 atoms): 308 s on 16 vCPUs (AMD EPYC)."]}